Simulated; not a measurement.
{"material": "amorphous Hf₀.₆Ga₀.₄O₁.₅₄N₀.₁₇ on GaN", "family": "amorphous insulators on GaN and silicon carbide", "design": {"channel": "GaN", "host": "Hf", "guest": "Ga", "share": 0.4, "nitrogen": 0.1}, "what": "one periodic stack of amorphous Hf₀.₆Ga₀.₄O₁.₅₄N₀.₁₇ and GaN(0001), with two interfaces", "formula": "Ga136Hf24H18N128O69", "method": "Quenched from the melt with the learned potential PET-MAD, and partly relaxed in r²SCAN with the channel's inner planes held. The barriers use this stack's line-up, HSE06 edges for the channel, and dielectric-dependent PBE0 edges for the vibrating glass. The channel is two mirrored halves, whose backs are capped with hydrogen and face each other across a gap.", "check_against_measurements": {"summary": "Barriers for holes were compared with 18 photoemission values from three groups, mostly of simple oxides on GaN. A change of insulator within one group's values was 0.63 eV off, against 1.03 eV for predicting no change, but among the metal oxides alone it was hardly better than predicting no change. Barriers for electrons failed the same check (1.6 eV off, no better than no change), and oxynitrides, the interface's own dipole and the other properties are unchecked.", "properties": {"barrier for holes": {"bar": "missed, with an error in a change of 0.63 eV, where 0.5 was allowed and predicting no change gives 1.03", "least_change_taken_as_resolved": "0.65 eV"}}, "failed": {"barrier for electrons": "an error in a change of 1.63 eV, against a bar of 0.50 and 1.60 for predicting no change"}}, "known_limit": "Against 12 measured cases on GaN and SiC, ten of this method's conduction edges were within about 0.8 eV, as often high as low. MgO's was about 3 eV too low, and that of an oxide of Al and Ti 1.5 eV too high. So a change in the barrier for electrons between insulators was no better than predicting none.", "caveats": ["By our own rule, a cell is partly crystallised if its cations' strongest Bragg peak is over half a perfect crystal's. Glassy ones have 0.15 to 0.4 of it, and some lie between.", "The hybrid's gaps of these glasses can miss those of real films by about 2 eV either way. Silica's is 9.9 eV against a measured 8.9 (Afanas'ev and Stesmans, 2000), and MgO's barriers on GaN are 2.3 eV for holes and 0.1 for electrons, against a measured 1.2 and 2.8 (Supardan and colleagues, 2019)."], "against_photoemission": "This very pair wasn't compared. In the check's HfO₂ on GaN, the barrier for holes is 0.31 eV above the median of 2 series of measurements (whose values span 1.3 eV). Nitrogen moves the valence edge, and this design may miss by another amount.", "quench_ps": 13.8, "partly_crystallised": false, "strongest_bragg_peak_of_the_cations": 0.223, "barriers_ev": {"electrons": 1.086, "holes": 0.803}, "r2scan_gap_at_one_k_point_ev": 1.904, "largest_force_left_ev_angstrom": 0.116, "structure_from_learned_potential": {"lattice_angstrom": [[9.567, 5.524, 0.0], [-9.567, 5.524, 0.0], [0.0, 0.0, 46.41]], "sites_fractional": [["Ga", 0.9951, 0.5019, 0.6046], ["Ga", 0.1648, 0.8373, 0.6056], ["Ga", 0.9956, 0.9992, 0.6046], ["Ga", 0.1633, 0.3331, 0.6026], ["Ga", 0.3291, 0.6661, 0.6043], ["Ga", 0.3297, 0.1658, 0.6052], ["Ga", 0.4963, 0.4999, 0.6057], ["Ga", 0.6654, 0.8333, 0.6031], ["Ga", 0.4993, 0.9982, 0.6042], ["Ga", 0.6635, 0.3332, 0.6033], ["Ga", 0.8297, 0.6677, 0.6043], ["Ga", 0.8287, 0.1684, 0.6038], ["N", 0.1637, 0.6688, 0.591], ["N", 0.3341, 0.0018, 0.5912], ["N", 0.1628, 0.1639, 0.5905], ["N", 0.3297, 0.5008, 0.5906], ["N", 0.4972, 0.8315, 0.5906], ["N", 0.4956, 0.3322, 0.591], ["N", 0.6627, 0.6649, 0.5906], ["N", 0.8311, 0.002, 0.5903], ["N", 0.6626, 0.1653, 0.5902], ["N", 0.8297, 0.502, 0.5903], ["N", 0.9968, 0.8341, 0.5911], ["N", 0.9966, 0.3355, 0.5908], ["Ga", 0.1664, 0.6671, 0.5489], ["Ga", 0.3335, 0.0004, 0.5489], ["Ga", 0.1663, 0.1658, 0.5485], ["Ga", 0.3335, 0.5005, 0.5486], ["Ga", 0.4995, 0.8331, 0.5485], ["Ga", 0.4991, 0.3331, 0.5489], ["Ga", 0.666, 0.6658, 0.5486], ["Ga", 0.8334, 0.0004, 0.5484], ["Ga", 0.666, 0.1663, 0.5483], ["Ga", 0.8331, 0.5005, 0.5484], ["Ga", 0.9998, 0.8334, 0.5488], ["Ga", 0.9995, 0.334, 0.5485], ["N", 0.0, 0.5, 0.5348], ["N", 0.1667, 0.8333, 0.5348], ["N", 0.0, 0.0, 0.5348], ["N", 0.1667, 0.3333, 0.5348], ["N", 0.3333, 0.6667, 0.5348], ["N", 0.3333, 0.1667, 0.5348], ["N", 0.5, 0.5, 0.5348], ["N", 0.6667, 0.8333, 0.5348], ["N", 0.5, 0.0, 0.5348], ["N", 0.6667, 0.3333, 0.5348], ["N", 0.8333, 0.6667, 0.5348], ["N", 0.8333, 0.1667, 0.5348], ["Ga", 0.0, 0.5, 0.4926], ["Ga", 0.1667, 0.8333, 0.4926], ["Ga", 0.0, 0.0, 0.4926], ["Ga", 0.1667, 0.3333, 0.4926], ["Ga", 0.3333, 0.6667, 0.4926], ["Ga", 0.3333, 0.1667, 0.4926], ["Ga", 0.5, 0.5, 0.4926], ["Ga", 0.6667, 0.8333, 0.4926], ["Ga", 0.5, 0.0, 0.4926], ["Ga", 0.6667, 0.3333, 0.4926], ["Ga", 0.8333, 0.6667, 0.4926], ["Ga", 0.8333, 0.1667, 0.4926], ["N", 0.1667, 0.6667, 0.4788], ["N", 0.3333, 1.0, 0.4788], ["N", 0.1667, 0.1667, 0.4788], ["N", 0.3333, 0.5, 0.4788], ["N", 0.5, 0.8333, 0.4788], ["N", 0.5, 0.3333, 0.4788], ["N", 0.6667, 0.6667, 0.4788], ["N", 0.8333, 1.0, 0.4788], ["N", 0.6667, 0.1667, 0.4788], ["N", 0.8333, 0.5, 0.4788], ["N", 0.0, 0.8333, 0.4788], ["N", 1.0, 0.3333, 0.4788], ["Ga", 0.1667, 0.6667, 0.4367], ["Ga", 0.3333, 1.0, 0.4367], ["Ga", 0.1667, 0.1667, 0.4367], ["Ga", 0.3333, 0.5, 0.4367], ["Ga", 0.5, 0.8333, 0.4367], ["Ga", 0.5, 0.3333, 0.4367], ["Ga", 0.6667, 0.6667, 0.4367], ["Ga", 0.8333, 1.0, 0.4367], ["Ga", 0.6667, 0.1667, 0.4367], ["Ga", 0.8333, 0.5, 0.4367], ["Ga", 0.0, 0.8333, 0.4367], ["Ga", 1.0, 0.3333, 0.4367], ["N", 0.0, 0.5, 0.4229], ["N", 0.1667, 0.8333, 0.4229], ["N", 0.0, 0.0, 0.4229], ["N", 0.1667, 0.3333, 0.4229], ["N", 0.3333, 0.6667, 0.4229], ["N", 0.3333, 0.1667, 0.4229], ["N", 0.5, 0.5, 0.4229], ["N", 0.6667, 0.8333, 0.4229], ["N", 0.5, 0.0, 0.4229], ["N", 0.6667, 0.3333, 0.4229], ["N", 0.8333, 0.6667, 0.4229], ["N", 0.8333, 0.1667, 0.4229], ["Ga", 0.0, 0.5, 0.3807], ["Ga", 0.1667, 0.8333, 0.3807], ["Ga", 0.0, 0.0, 0.3807], ["Ga", 0.1667, 0.3333, 0.3807], ["Ga", 0.3333, 0.6667, 0.3807], ["Ga", 0.3333, 0.1667, 0.3807], ["Ga", 0.5, 0.5, 0.3807], ["Ga", 0.6667, 0.8333, 0.3807], ["Ga", 0.5, 0.0, 0.3807], ["Ga", 0.6667, 0.3333, 0.3807], ["Ga", 0.8333, 0.6667, 0.3807], ["Ga", 0.8333, 0.1667, 0.3807], ["N", 0.1667, 0.6667, 0.3669], ["N", 0.3333, 1.0, 0.3669], ["N", 0.1667, 0.1667, 0.3669], ["N", 0.3333, 0.5, 0.3669], ["N", 0.5, 0.8333, 0.3669], ["N", 0.5, 0.3333, 0.3669], ["N", 0.6667, 0.6667, 0.3669], ["N", 0.8333, 1.0, 0.3669], ["N", 0.6667, 0.1667, 0.3669], ["N", 0.8333, 0.5, 0.3669], ["N", 0.0, 0.8333, 0.3669], ["N", 1.0, 0.3333, 0.3669], ["H", 0.3333, 1.0, 0.3449], ["H", 0.1667, 0.1667, 0.3449], ["H", 0.3333, 0.5, 0.3449], ["H", 0.5, 0.8333, 0.3449], ["H", 0.6667, 0.6667, 0.3449], ["H", 0.6667, 0.1667, 0.3449], ["H", 0.8333, 0.5, 0.3449], ["H", 0.0, 0.8333, 0.3449], ["H", 1.0, 0.3333, 0.3449], ["Ga", 0.0042, 0.5018, 0.9997], ["Ga", 0.1699, 0.8346, 0.0016], ["Ga", 0.0078, 0.0077, 0.0006], ["Ga", 0.1718, 0.3357, 0.9996], ["Ga", 0.336, 0.6667, 0.0018], ["Ga", 0.3389, 0.1649, 0.9978], ["Ga", 0.504, 0.5021, 0.0009], ["Ga", 0.6759, 0.8363, 0.0031], ["Ga", 0.5042, 0.9959, 0.9992], ["Ga", 0.6704, 0.3348, 0.9992], ["Ga", 0.8414, 0.6715, 0.9995], ["Ga", 0.8384, 0.1708, 0.9997], ["N", 0.169, 0.6665, 0.0141], ["N", 0.3394, 0.9996, 0.0137], ["N", 0.1753, 0.171, 0.0132], ["N", 0.3363, 0.5005, 0.0143], ["N", 0.5051, 0.832, 0.0144], ["N", 0.5031, 0.3331, 0.0137], ["N", 0.6734, 0.6674, 0.0141], ["N", 0.8401, 0.0064, 0.0144], ["N", 0.6688, 0.1653, 0.0129], ["N", 0.8387, 0.5037, 0.0133], ["N", 0.0054, 0.8396, 0.0143], ["N", 0.0047, 0.3365, 0.0138], ["Ga", 0.1664, 0.6662, 0.0562], ["Ga", 0.3346, 0.0008, 0.0557], ["Ga", 0.1686, 0.1676, 0.0555], ["Ga", 0.3335, 0.4994, 0.0562], ["Ga", 0.5004, 0.8337, 0.0564], ["Ga", 0.5001, 0.3326, 0.0555], ["Ga", 0.6676, 0.666, 0.0562], ["Ga", 0.8349, 0.0018, 0.0563], ["Ga", 0.6668, 0.1664, 0.0553], ["Ga", 0.8339, 0.5004, 0.0555], ["Ga", 0.0004, 0.8342, 0.0561], ["Ga", 0.0008, 0.3339, 0.0558], ["N", 0.0, 0.5, 0.0698], ["N", 0.1667, 0.8333, 0.0698], ["N", 0.0, 0.0, 0.0698], ["N", 0.1667, 0.3333, 0.0698], ["N", 0.3333, 0.6667, 0.0698], ["N", 0.3333, 0.1667, 0.0698], ["N", 0.5, 0.5, 0.0698], ["N", 0.6667, 0.8333, 0.0698], ["N", 0.5, 0.0, 0.0698], ["N", 0.6667, 0.3333, 0.0698], ["N", 0.8333, 0.6667, 0.0698], ["N", 0.8333, 0.1667, 0.0698], ["Ga", 0.0, 0.5, 0.1119], ["Ga", 0.1667, 0.8333, 0.1119], ["Ga", 0.0, 0.0, 0.1119], ["Ga", 0.1667, 0.3333, 0.1119], ["Ga", 0.3333, 0.6667, 0.1119], ["Ga", 0.3333, 0.1667, 0.1119], ["Ga", 0.5, 0.5, 0.1119], ["Ga", 0.6667, 0.8333, 0.1119], ["Ga", 0.5, 0.0, 0.1119], ["Ga", 0.6667, 0.3333, 0.1119], ["Ga", 0.8333, 0.6667, 0.1119], ["Ga", 0.8333, 0.1667, 0.1119], ["N", 0.1667, 0.6667, 0.1257], ["N", 0.3333, 1.0, 0.1257], ["N", 0.1667, 0.1667, 0.1257], ["N", 0.3333, 0.5, 0.1257], ["N", 0.5, 0.8333, 0.1257], ["N", 0.5, 0.3333, 0.1257], ["N", 0.6667, 0.6667, 0.1257], ["N", 0.8333, 1.0, 0.1257], ["N", 0.6667, 0.1667, 0.1257], ["N", 0.8333, 0.5, 0.1257], ["N", 0.0, 0.8333, 0.1257], ["N", 1.0, 0.3333, 0.1257], ["Ga", 0.1667, 0.6667, 0.1679], ["Ga", 0.3333, 1.0, 0.1679], ["Ga", 0.1667, 0.1667, 0.1679], ["Ga", 0.3333, 0.5, 0.1679], ["Ga", 0.5, 0.8333, 0.1679], ["Ga", 0.5, 0.3333, 0.1679], ["Ga", 0.6667, 0.6667, 0.1679], ["Ga", 0.8333, 1.0, 0.1679], ["Ga", 0.6667, 0.1667, 0.1679], ["Ga", 0.8333, 0.5, 0.1679], ["Ga", 0.0, 0.8333, 0.1679], ["Ga", 1.0, 0.3333, 0.1679], ["N", 0.0, 0.5, 0.1817], ["N", 0.1667, 0.8333, 0.1817], ["N", 0.0, 0.0, 0.1817], ["N", 0.1667, 0.3333, 0.1817], ["N", 0.3333, 0.6667, 0.1817], ["N", 0.3333, 0.1667, 0.1817], ["N", 0.5, 0.5, 0.1817], ["N", 0.6667, 0.8333, 0.1817], ["N", 0.5, 0.0, 0.1817], ["N", 0.6667, 0.3333, 0.1817], ["N", 0.8333, 0.6667, 0.1817], ["N", 0.8333, 0.1667, 0.1817], ["Ga", 0.0, 0.5, 0.2238], ["Ga", 0.1667, 0.8333, 0.2238], ["Ga", 0.0, 0.0, 0.2238], ["Ga", 0.1667, 0.3333, 0.2238], ["Ga", 0.3333, 0.6667, 0.2238], ["Ga", 0.3333, 0.1667, 0.2238], ["Ga", 0.5, 0.5, 0.2238], ["Ga", 0.6667, 0.8333, 0.2238], ["Ga", 0.5, 0.0, 0.2238], ["Ga", 0.6667, 0.3333, 0.2238], ["Ga", 0.8333, 0.6667, 0.2238], ["Ga", 0.8333, 0.1667, 0.2238], ["N", 0.1667, 0.6667, 0.2376], ["N", 0.3333, 1.0, 0.2376], ["N", 0.1667, 0.1667, 0.2376], ["N", 0.3333, 0.5, 0.2376], ["N", 0.5, 0.8333, 0.2376], ["N", 0.5, 0.3333, 0.2376], ["N", 0.6667, 0.6667, 0.2376], ["N", 0.8333, 1.0, 0.2376], ["N", 0.6667, 0.1667, 0.2376], ["N", 0.8333, 0.5, 0.2376], ["N", 0.0, 0.8333, 0.2376], ["N", 1.0, 0.3333, 0.2376], ["H", 0.3333, 1.0, 0.2596], ["H", 0.1667, 0.1667, 0.2596], ["H", 0.3333, 0.5, 0.2596], ["H", 0.5, 0.8333, 0.2596], ["H", 0.6667, 0.6667, 0.2596], ["H", 0.6667, 0.1667, 0.2596], ["H", 0.8333, 0.5, 0.2596], ["H", 0.0, 0.8333, 0.2596], ["H", 1.0, 0.3333, 0.2596], ["N", 0.1756, 0.8566, 0.6457], ["Hf", 0.4983, 0.5019, 0.7191], ["N", 0.3574, 0.1539, 0.957], ["O", 0.4664, 0.8726, 0.7516], ["O", 0.4503, 0.0895, 0.7404], ["O", 0.0159, 0.85, 0.9103], ["O", 0.6284, 0.7592, 0.8556], ["O", 0.6881, 0.3306, 0.6423], ["N", 0.9881, 0.6353, 0.6956], ["O", 0.1538, 0.3081, 0.6424], ["O", 0.5242, 0.9931, 0.645], ["O", 0.8472, 0.7473, 0.8055], ["O", 0.2134, 0.6774, 0.7427], ["Ga", 0.8329, 0.3438, 0.9436], ["O", 0.5598, 0.9086, 0.9045], ["Hf", 0.8656, 0.8611, 0.9363], ["O", 0.7253, 0.5901, 0.863], ["O", 0.5297, 0.7674, 0.6955], ["Hf", 0.8083, 0.506, 0.6691], ["O", 0.3138, 0.8455, 0.6922], ["O", 0.1589, 0.3398, 0.9596], ["Hf", 0.0362, 0.6903, 0.9317], ["O", 0.5975, 0.9979, 0.8554], ["O", 0.0057, 0.5057, 0.9582], ["Hf", 0.2954, 0.0101, 0.6752], ["Hf", 0.7452, 0.9595, 0.8786], ["Ga", 0.3235, 0.3338, 0.659], ["O", 0.3512, 0.0315, 0.8562], ["O", 0.8179, 0.6726, 0.6452], ["O", 0.2136, 0.1523, 0.8782], ["O", 0.3436, 0.6022, 0.7996], ["Ga", 0.9622, 0.3157, 0.8789], ["Ga", 0.3375, 0.9833, 0.9456], ["O", 0.8788, 0.0353, 0.9132], ["Ga", 0.9826, 0.4455, 0.8223], ["O", 0.3403, 0.6575, 0.9615], ["O", 0.7458, 0.0205, 0.7582], ["Hf", 0.6873, 0.8819, 0.722], ["O", 0.6487, 0.4745, 0.6965], ["Ga", 0.8124, 0.8272, 0.6628], ["N", 0.5435, 0.0914, 0.803], ["Hf", 0.3067, 0.5584, 0.8397], ["O", 0.72, 0.236, 0.7481], ["Ga", 0.5811, 0.0588, 0.7653], ["O", 0.5906, 0.268, 0.8575], ["O", 0.868, 0.2721, 0.8056], ["Hf", 0.3373, 0.0379, 0.811], ["Hf", 0.103, 0.9518, 0.8718], ["O", 0.9969, 0.0309, 0.9606], ["Hf", 0.8994, 0.2185, 0.766], ["O", 0.8207, 0.3133, 0.9041], ["Hf", 0.3973, 0.2609, 0.8592], ["O", 0.8315, 0.1754, 0.6441], ["O", 0.6907, 0.8413, 0.9629], ["Hf", 0.6888, 0.1802, 0.835], ["O", 0.1049, 0.4254, 0.8474], ["O", 0.9772, 0.7053, 0.7495], ["O", 0.5142, 0.3728, 0.7436], ["O", 0.0423, 0.5982, 0.802], ["Ga", 0.9713, 0.7902, 0.7136], ["O", 0.5002, 0.1537, 0.6853], ["O", 0.4814, 0.946, 0.9593], ["O", 0.9628, 0.9951, 0.6452], ["Hf", 0.5922, 0.2724, 0.7215], ["Ga", 0.0233, 0.5692, 0.7319], ["O", 0.5412, 0.4002, 0.8995], ["Ga", 0.986, 0.1666, 0.658], ["O", 0.8549, 0.5651, 0.913], ["O", 0.1766, 0.8296, 0.9618], ["O", 0.662, 0.8269, 0.6432], ["O", 0.3303, 0.6876, 0.6448], ["Hf", 0.0285, 0.7639, 0.7937], ["O", 0.5681, 0.6854, 0.7443], ["Hf", 0.5119, 0.3422, 0.943], ["O", 0.3468, 0.2176, 0.8193], ["Ga", 0.8661, 0.2452, 0.708], ["O", 0.4074, 0.6029, 0.9114], ["O", 0.8837, 0.7185, 0.9606], ["O", 0.078, 0.3268, 0.9088], ["O", 0.3095, 0.1642, 0.6457], ["Hf", 0.41, 0.9047, 0.8766], ["Ga", 0.7874, 0.7524, 0.8403], ["Hf", 0.2853, 0.8935, 0.7389], ["O", 0.1652, 0.949, 0.7104], ["O", 0.1462, 0.6201, 0.9109], ["Ga", 0.5029, 0.8217, 0.6609], ["O", 0.4997, 0.493, 0.9614], ["Ga", 0.9997, 0.1851, 0.9396], ["O", 0.406, 0.4616, 0.8573], ["Hf", 0.3792, 0.663, 0.7589], ["O", 0.4731, 0.4843, 0.6443], ["O", 0.0616, 0.2029, 0.756], ["Hf", 0.2131, 0.5099, 0.9313], ["Hf", 0.5215, 0.7914, 0.9395], ["O", 0.8493, 0.1515, 0.8598], ["O", 0.0178, 0.2269, 0.695], ["O", 0.7215, 0.0619, 0.6983], ["Hf", 0.7476, 0.4358, 0.8825], ["O", 0.3126, 0.4834, 0.7384], ["N", 0.8333, 0.8364, 0.7032], ["Hf", 0.1612, 0.694, 0.6659], ["O", 0.9917, 0.5295, 0.644], ["O", 0.8586, 0.4025, 0.8521], ["Ga", 0.149, 0.3277, 0.7259], ["O", 0.3195, 0.3473, 0.6979], ["O", 0.296, 0.9195, 0.9083], ["Ga", 0.6611, 0.1633, 0.6638], ["O", 0.6873, 0.7634, 0.9113], ["N", 0.6792, 0.3431, 0.9587], ["O", 0.1142, 0.8788, 0.833], ["N", 0.9954, 0.3853, 0.7353], ["O", 0.8585, 0.2008, 0.9595], ["N", 0.22, 0.917, 0.7781], ["Hf", 0.5631, 0.5995, 0.8857], ["O", 0.9043, 0.9137, 0.862], ["O", 0.3273, 0.7256, 0.8572], ["O", 0.771, 0.3228, 0.6915]]}, "structure_after_r2scan": {"lattice_angstrom": [[9.567, 5.524, 0.0], [-9.567, 5.524, 0.0], [0.0, 0.0, 46.41]], "sites_fractional": [["Ga", 0.9945, 0.5002, 0.6044], ["Ga", 0.1635, 0.8347, 0.6056], ["Ga", 0.9944, 0.998, 0.6049], ["Ga", 0.1628, 0.331, 0.6035], ["Ga", 0.3289, 0.6639, 0.6043], ["Ga", 0.3297, 0.1641, 0.6056], ["Ga", 0.4956, 0.4978, 0.6059], ["Ga", 0.6627, 0.8324, 0.6044], ["Ga", 0.4983, 0.9975, 0.605], ["Ga", 0.6625, 0.3308, 0.6041], ["Ga", 0.8284, 0.6662, 0.6045], ["Ga", 0.8283, 0.1663, 0.6041], ["N", 0.1632, 0.6667, 0.5908], ["N", 0.3332, 0.0003, 0.5914], ["N", 0.1627, 0.1625, 0.5909], ["N", 0.3289, 0.4981, 0.5908], ["N", 0.4961, 0.8312, 0.591], ["N", 0.4956, 0.3305, 0.5912], ["N", 0.6615, 0.6647, 0.5911], ["N", 0.8294, 0.9998, 0.5906], ["N", 0.6623, 0.1638, 0.5905], ["N", 0.8284, 0.5003, 0.5906], ["N", 0.9957, 0.8329, 0.5913], ["N", 0.9966, 0.3337, 0.5911], ["Ga", 0.1664, 0.6669, 0.5489], ["Ga", 0.3336, 0.0004, 0.5491], ["Ga", 0.1664, 0.1657, 0.5488], ["Ga", 0.3332, 0.5, 0.5488], ["Ga", 0.4996, 0.8333, 0.5488], ["Ga", 0.4992, 0.333, 0.5491], ["Ga", 0.6658, 0.6661, 0.549], ["Ga", 0.833, 1.0, 0.5487], ["Ga", 0.6659, 0.1661, 0.5486], ["Ga", 0.8327, 0.5003, 0.5487], ["Ga", 0.9996, 0.8333, 0.549], ["Ga", 0.9997, 0.3337, 0.5487], ["N", 0.0, 0.5, 0.5348], ["N", 0.1667, 0.8333, 0.5348], ["N", 0.0, 0.0, 0.5348], ["N", 0.1667, 0.3333, 0.5348], ["N", 0.3333, 0.6667, 0.5348], ["N", 0.3333, 0.1667, 0.5348], ["N", 0.5, 0.5, 0.5348], ["N", 0.6667, 0.8333, 0.5348], ["N", 0.5, 0.0, 0.5348], ["N", 0.6667, 0.3333, 0.5348], ["N", 0.8333, 0.6667, 0.5348], ["N", 0.8333, 0.1667, 0.5348], ["Ga", 0.0, 0.5, 0.4926], ["Ga", 0.1667, 0.8333, 0.4926], ["Ga", 0.0, 0.0, 0.4926], ["Ga", 0.1667, 0.3333, 0.4926], ["Ga", 0.3333, 0.6667, 0.4926], ["Ga", 0.3333, 0.1667, 0.4926], ["Ga", 0.5, 0.5, 0.4926], ["Ga", 0.6667, 0.8333, 0.4926], ["Ga", 0.5, 0.0, 0.4926], ["Ga", 0.6667, 0.3333, 0.4926], ["Ga", 0.8333, 0.6667, 0.4926], ["Ga", 0.8333, 0.1667, 0.4926], ["N", 0.1667, 0.6667, 0.4788], ["N", 0.3333, 1.0, 0.4788], ["N", 0.1667, 0.1667, 0.4788], ["N", 0.3333, 0.5, 0.4788], ["N", 0.5, 0.8333, 0.4788], ["N", 0.5, 0.3333, 0.4788], ["N", 0.6667, 0.6667, 0.4788], ["N", 0.8333, 1.0, 0.4788], ["N", 0.6667, 0.1667, 0.4788], ["N", 0.8333, 0.5, 0.4788], ["N", 0.0, 0.8333, 0.4788], ["N", 1.0, 0.3333, 0.4788], ["Ga", 0.1667, 0.6667, 0.4367], ["Ga", 0.3333, 1.0, 0.4367], ["Ga", 0.1667, 0.1667, 0.4367], ["Ga", 0.3333, 0.5, 0.4367], ["Ga", 0.5, 0.8333, 0.4367], ["Ga", 0.5, 0.3333, 0.4367], ["Ga", 0.6667, 0.6667, 0.4367], ["Ga", 0.8333, 1.0, 0.4367], ["Ga", 0.6667, 0.1667, 0.4367], ["Ga", 0.8333, 0.5, 0.4367], ["Ga", 0.0, 0.8333, 0.4367], ["Ga", 1.0, 0.3333, 0.4367], ["N", 0.0, 0.5, 0.4229], ["N", 0.1667, 0.8333, 0.4229], ["N", 0.0, 0.0, 0.4229], ["N", 0.1667, 0.3333, 0.4229], ["N", 0.3333, 0.6667, 0.4229], ["N", 0.3333, 0.1667, 0.4229], ["N", 0.5, 0.5, 0.4229], ["N", 0.6667, 0.8333, 0.4229], ["N", 0.5, 0.0, 0.4229], ["N", 0.6667, 0.3333, 0.4229], ["N", 0.8333, 0.6667, 0.4229], ["N", 0.8333, 0.1667, 0.4229], ["Ga", 0.0, 0.5, 0.3807], ["Ga", 0.1667, 0.8333, 0.3807], ["Ga", 0.0, 0.0, 0.3807], ["Ga", 0.1667, 0.3333, 0.3807], ["Ga", 0.3333, 0.6667, 0.3807], ["Ga", 0.3333, 0.1667, 0.3807], ["Ga", 0.5, 0.5, 0.3807], ["Ga", 0.6667, 0.8333, 0.3807], ["Ga", 0.5, 0.0, 0.3807], ["Ga", 0.6667, 0.3333, 0.3807], ["Ga", 0.8333, 0.6667, 0.3807], ["Ga", 0.8333, 0.1667, 0.3807], ["N", 0.1667, 0.6667, 0.3669], ["N", 0.3333, 1.0, 0.3669], ["N", 0.1667, 0.1667, 0.3669], ["N", 0.3333, 0.5, 0.3669], ["N", 0.5, 0.8333, 0.3669], ["N", 0.5, 0.3333, 0.3669], ["N", 0.6667, 0.6667, 0.3669], ["N", 0.8333, 1.0, 0.3669], ["N", 0.6667, 0.1667, 0.3669], ["N", 0.8333, 0.5, 0.3669], ["N", 0.0, 0.8333, 0.3669], ["N", 1.0, 0.3333, 0.3669], ["H", 0.3333, 1.0, 0.3449], ["H", 0.1667, 0.1667, 0.3449], ["H", 0.3333, 0.5, 0.3449], ["H", 0.5, 0.8333, 0.3449], ["H", 0.6667, 0.6667, 0.3449], ["H", 0.6667, 0.1667, 0.3449], ["H", 0.8333, 0.5, 0.3449], ["H", 0.0, 0.8333, 0.3449], ["H", 1.0, 0.3333, 0.3449], ["Ga", 0.0022, 0.5012, 0.0], ["Ga", 0.1699, 0.8353, 0.9999], ["Ga", 0.0066, 0.0065, 0.0004], ["Ga", 0.1711, 0.3363, 0.0], ["Ga", 0.3362, 0.6671, 0.0012], ["Ga", 0.3376, 0.1645, 0.9974], ["Ga", 0.5035, 0.5009, 0.0003], ["Ga", 0.6728, 0.8357, 0.0021], ["Ga", 0.5018, 0.9959, 0.9982], ["Ga", 0.6702, 0.3334, 0.999], ["Ga", 0.8396, 0.6713, 0.9999], ["Ga", 0.838, 0.1701, 0.9992], ["N", 0.1688, 0.6675, 0.0135], ["N", 0.3379, 0.999, 0.0133], ["N", 0.1739, 0.1706, 0.0132], ["N", 0.3369, 0.5013, 0.0141], ["N", 0.5039, 0.8331, 0.014], ["N", 0.5028, 0.3326, 0.0136], ["N", 0.6715, 0.6678, 0.0138], ["N", 0.8382, 0.0047, 0.0139], ["N", 0.6681, 0.1634, 0.0126], ["N", 0.837, 0.5033, 0.0135], ["N", 0.0059, 0.8393, 0.014], ["N", 0.0031, 0.3359, 0.014], ["Ga", 0.1665, 0.6668, 0.0558], ["Ga", 0.3343, 0.0004, 0.0553], ["Ga", 0.1685, 0.1675, 0.0554], ["Ga", 0.3337, 0.4997, 0.056], ["Ga", 0.5004, 0.834, 0.056], ["Ga", 0.5, 0.3325, 0.0553], ["Ga", 0.6673, 0.6662, 0.056], ["Ga", 0.8344, 0.0015, 0.056], ["Ga", 0.6665, 0.1659, 0.0551], ["Ga", 0.8334, 0.5003, 0.0556], ["Ga", 0.0009, 0.8343, 0.0559], ["Ga", 0.0003, 0.3337, 0.0558], ["N", 0.0, 0.5, 0.0698], ["N", 0.1667, 0.8333, 0.0698], ["N", 0.0, 0.0, 0.0698], ["N", 0.1667, 0.3333, 0.0698], ["N", 0.3333, 0.6667, 0.0698], ["N", 0.3333, 0.1667, 0.0698], ["N", 0.5, 0.5, 0.0698], ["N", 0.6667, 0.8333, 0.0698], ["N", 0.5, 0.0, 0.0698], ["N", 0.6667, 0.3333, 0.0698], ["N", 0.8333, 0.6667, 0.0698], ["N", 0.8333, 0.1667, 0.0698], ["Ga", 0.0, 0.5, 0.1119], ["Ga", 0.1667, 0.8333, 0.1119], ["Ga", 0.0, 0.0, 0.1119], ["Ga", 0.1667, 0.3333, 0.1119], ["Ga", 0.3333, 0.6667, 0.1119], ["Ga", 0.3333, 0.1667, 0.1119], ["Ga", 0.5, 0.5, 0.1119], ["Ga", 0.6667, 0.8333, 0.1119], ["Ga", 0.5, 0.0, 0.1119], ["Ga", 0.6667, 0.3333, 0.1119], ["Ga", 0.8333, 0.6667, 0.1119], ["Ga", 0.8333, 0.1667, 0.1119], ["N", 0.1667, 0.6667, 0.1257], ["N", 0.3333, 1.0, 0.1257], ["N", 0.1667, 0.1667, 0.1257], ["N", 0.3333, 0.5, 0.1257], ["N", 0.5, 0.8333, 0.1257], ["N", 0.5, 0.3333, 0.1257], ["N", 0.6667, 0.6667, 0.1257], ["N", 0.8333, 1.0, 0.1257], ["N", 0.6667, 0.1667, 0.1257], ["N", 0.8333, 0.5, 0.1257], ["N", 0.0, 0.8333, 0.1257], ["N", 1.0, 0.3333, 0.1257], ["Ga", 0.1667, 0.6667, 0.1679], ["Ga", 0.3333, 1.0, 0.1679], ["Ga", 0.1667, 0.1667, 0.1679], ["Ga", 0.3333, 0.5, 0.1679], ["Ga", 0.5, 0.8333, 0.1679], ["Ga", 0.5, 0.3333, 0.1679], ["Ga", 0.6667, 0.6667, 0.1679], ["Ga", 0.8333, 1.0, 0.1679], ["Ga", 0.6667, 0.1667, 0.1679], ["Ga", 0.8333, 0.5, 0.1679], ["Ga", 0.0, 0.8333, 0.1679], ["Ga", 1.0, 0.3333, 0.1679], ["N", 0.0, 0.5, 0.1817], ["N", 0.1667, 0.8333, 0.1817], ["N", 0.0, 0.0, 0.1817], ["N", 0.1667, 0.3333, 0.1817], ["N", 0.3333, 0.6667, 0.1817], ["N", 0.3333, 0.1667, 0.1817], ["N", 0.5, 0.5, 0.1817], ["N", 0.6667, 0.8333, 0.1817], ["N", 0.5, 0.0, 0.1817], ["N", 0.6667, 0.3333, 0.1817], ["N", 0.8333, 0.6667, 0.1817], ["N", 0.8333, 0.1667, 0.1817], ["Ga", 0.0, 0.5, 0.2238], ["Ga", 0.1667, 0.8333, 0.2238], ["Ga", 0.0, 0.0, 0.2238], ["Ga", 0.1667, 0.3333, 0.2238], ["Ga", 0.3333, 0.6667, 0.2238], ["Ga", 0.3333, 0.1667, 0.2238], ["Ga", 0.5, 0.5, 0.2238], ["Ga", 0.6667, 0.8333, 0.2238], ["Ga", 0.5, 0.0, 0.2238], ["Ga", 0.6667, 0.3333, 0.2238], ["Ga", 0.8333, 0.6667, 0.2238], ["Ga", 0.8333, 0.1667, 0.2238], ["N", 0.1667, 0.6667, 0.2376], ["N", 0.3333, 1.0, 0.2376], ["N", 0.1667, 0.1667, 0.2376], ["N", 0.3333, 0.5, 0.2376], ["N", 0.5, 0.8333, 0.2376], ["N", 0.5, 0.3333, 0.2376], ["N", 0.6667, 0.6667, 0.2376], ["N", 0.8333, 1.0, 0.2376], ["N", 0.6667, 0.1667, 0.2376], ["N", 0.8333, 0.5, 0.2376], ["N", 0.0, 0.8333, 0.2376], ["N", 1.0, 0.3333, 0.2376], ["H", 0.3333, 1.0, 0.2596], ["H", 0.1667, 0.1667, 0.2596], ["H", 0.3333, 0.5, 0.2596], ["H", 0.5, 0.8333, 0.2596], ["H", 0.6667, 0.6667, 0.2596], ["H", 0.6667, 0.1667, 0.2596], ["H", 0.8333, 0.5, 0.2596], ["H", 0.0, 0.8333, 0.2596], ["H", 1.0, 0.3333, 0.2596], ["N", 0.1747, 0.8482, 0.6458], ["Hf", 0.5073, 0.5189, 0.7189], ["N", 0.3562, 0.155, 0.957], ["O", 0.4794, 0.8882, 0.7512], ["O", 0.4483, 0.1096, 0.7498], ["O", 0.0053, 0.8437, 0.9104], ["O", 0.5806, 0.7137, 0.8518], ["O", 0.6842, 0.3259, 0.6432], ["N", 0.9917, 0.6319, 0.6966], ["O", 0.1526, 0.3008, 0.6435], ["O", 0.5142, 0.9955, 0.6463], ["O", 0.8433, 0.7442, 0.8036], ["O", 0.2292, 0.6911, 0.7441], ["Ga", 0.8344, 0.3417, 0.9428], ["O", 0.5605, 0.9211, 0.9021], ["Hf", 0.856, 0.8574, 0.9362], ["O", 0.7203, 0.5841, 0.8621], ["O", 0.5387, 0.7499, 0.696], ["Hf", 0.8081, 0.5025, 0.6694], ["O", 0.336, 0.8361, 0.6882], ["O", 0.1596, 0.3429, 0.9603], ["Hf", 0.0212, 0.6806, 0.9324], ["O", 0.6149, 0.997, 0.8509], ["O", 0.0001, 0.5058, 0.9589], ["Hf", 0.3125, 0.0019, 0.6739], ["Hf", 0.7428, 0.9638, 0.8788], ["Ga", 0.3237, 0.3276, 0.6597], ["O", 0.3723, 0.0451, 0.8421], ["O", 0.816, 0.6694, 0.6454], ["O", 0.2049, 0.1312, 0.87], ["O", 0.358, 0.6145, 0.8006], ["Ga", 0.9896, 0.3262, 0.8791], ["Ga", 0.3354, 0.9875, 0.9426], ["O", 0.8874, 0.036, 0.9122], ["Ga", 0.0091, 0.4604, 0.8234], ["O", 0.3437, 0.6599, 0.9611], ["O", 0.7755, 0.0325, 0.7561], ["Hf", 0.6995, 0.8829, 0.7211], ["O", 0.6499, 0.4738, 0.6967], ["Ga", 0.8084, 0.824, 0.6624], ["N", 0.5978, 0.1251, 0.8], ["Hf", 0.3439, 0.5861, 0.8417], ["O", 0.7311, 0.2365, 0.7443], ["Ga", 0.6153, 0.0651, 0.7639], ["O", 0.5995, 0.2504, 0.8612], ["O", 0.9098, 0.2825, 0.8065], ["Hf", 0.4024, 0.1055, 0.7985], ["Hf", 0.0594, 0.9352, 0.8709], ["O", 0.9928, 0.0266, 0.9605], ["Hf", 0.9349, 0.229, 0.767], ["O", 0.8488, 0.3328, 0.903], ["Hf", 0.3994, 0.2477, 0.8568], ["O", 0.831, 0.173, 0.6443], ["O", 0.6816, 0.8391, 0.9615], ["Hf", 0.7184, 0.1939, 0.835], ["O", 0.1276, 0.4478, 0.8504], ["O", 0.0133, 0.7321, 0.75], ["O", 0.5223, 0.3904, 0.7444], ["O", 0.0484, 0.5993, 0.7997], ["Ga", 0.9832, 0.7926, 0.7132], ["O", 0.5039, 0.1497, 0.6901], ["O", 0.4766, 0.947, 0.9582], ["O", 0.9598, 0.9928, 0.6454], ["Hf", 0.5936, 0.2811, 0.7232], ["Ga", 0.0394, 0.5775, 0.7336], ["O", 0.5422, 0.3899, 0.8989], ["Ga", 0.9825, 0.1629, 0.6597], ["O", 0.8394, 0.5606, 0.9137], ["O", 0.1745, 0.833, 0.9596], ["O", 0.6561, 0.8289, 0.6445], ["O", 0.3269, 0.6756, 0.6445], ["Hf", 0.0361, 0.7689, 0.7978], ["O", 0.5833, 0.6984, 0.7463], ["Hf", 0.5147, 0.338, 0.9422], ["O", 0.3974, 0.2669, 0.8159], ["Ga", 0.8617, 0.2443, 0.711], ["O", 0.4066, 0.6065, 0.9109], ["O", 0.8757, 0.7163, 0.961], ["O", 0.0952, 0.326, 0.9094], ["O", 0.3176, 0.1602, 0.6465], ["Hf", 0.4216, 0.9339, 0.87], ["Ga", 0.7552, 0.7295, 0.8365], ["Hf", 0.2853, 0.902, 0.7439], ["O", 0.185, 0.9462, 0.7096], ["O", 0.1429, 0.6224, 0.9122], ["Ga", 0.4866, 0.815, 0.6648], ["O", 0.5042, 0.4886, 0.9608], ["Ga", 0.0061, 0.1851, 0.9397], ["O", 0.3962, 0.4462, 0.8605], ["Hf", 0.394, 0.676, 0.7601], ["O", 0.4721, 0.4774, 0.6444], ["O", 0.0978, 0.2201, 0.7571], ["Hf", 0.2154, 0.5135, 0.9312], ["Hf", 0.5181, 0.7999, 0.9367], ["O", 0.8638, 0.1618, 0.8618], ["O", 0.0117, 0.2188, 0.6971], ["O", 0.7183, 0.057, 0.6973], ["Hf", 0.7528, 0.435, 0.8808], ["O", 0.325, 0.5018, 0.7378], ["N", 0.842, 0.8357, 0.7027], ["Hf", 0.1587, 0.6845, 0.6656], ["O", 0.99, 0.5253, 0.6438], ["O", 0.8611, 0.4137, 0.8483], ["Ga", 0.1642, 0.3371, 0.7245], ["O", 0.3206, 0.3546, 0.6985], ["O", 0.3251, 0.9617, 0.9034], ["Ga", 0.6657, 0.1599, 0.6655], ["O", 0.6842, 0.7701, 0.9084], ["N", 0.6788, 0.335, 0.9585], ["O", 0.073, 0.8259, 0.8407], ["N", 0.01, 0.3915, 0.7358], ["O", 0.8611, 0.1991, 0.9588], ["N", 0.2309, 0.9274, 0.7835], ["Hf", 0.556, 0.5824, 0.8865], ["O", 0.866, 0.8967, 0.8582], ["O", 0.3325, 0.7427, 0.8573], ["O", 0.7761, 0.3243, 0.6915]]}, "definitions": "The barrier for holes is the channel's valence edge less the insulator's, and that for electrons is the insulator's conduction edge less the channel's. By our own rule, the glass's valence edge passes over one filled level for every 20 anions, which in oxides usually puts it 0.2 to 0.7 eV under the highest, and with nitrogen can put it further. Its conduction edge passes over up to as many empty levels that are spread over fewer than ten atoms.", "run_times": ["r²SCAN and HSE06 on the channel's crystal (4 atoms): 11 s on 16 vCPUs (Intel Xeon).", "melt, quench and vibrations of the glass with PET-MAD, 6 runs (109 atoms): 2,004 to 2,450 s each on 4 vCPUs (AMD EPYC).", "r²SCAN relaxation of the glass in the DFT code, 6 runs (109 atoms): 331 to 1,352 s each on 16 vCPUs (Intel Xeon).", "levels of the glass in the DFT code, once with HSE06 and twice with dielectric-dependent PBE0, 6 runs (109 atoms): 667 to 1,414 s each on 16 vCPUs (Intel Xeon).", "melt and quench of the insulator on the channel with PET-MAD, 10 runs (285 atoms): 552 to 1,284 s each on 16 vCPUs (AMD EPYC, Intel Xeon).", "r²SCAN relaxation of the stack in the DFT code, 10 runs (375 atoms): 332 to 1,032 s each on 16 vCPUs (AMD EPYC, Intel Xeon)."]}